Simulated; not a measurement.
{"formula": "Ta", "space_group": "P4_2/mnm", "property": "lattice thermal conductivity", "of": {"temperature_K": 300}, "method": {"name": "the phonons' Boltzmann equation with three-phonon, four-phonon and isotope scattering but none by electrons, and wave-like tunnelling between branches, on forces from r²SCAN", "program": "The DFT code, phono3py 4.13 and FourPhonon 1.3, with our own scripts for the force constants", "known_error": "In our test on six metals, against the lattice's part in published calculations that have the electrons' scattering, three came within 15% and three were about 2 to 4 times too high, and four carbides and nitrides that we checked for their high values were 4 to 9 times too high."}, "notes": ["The conductivity is a mean over directions, for the perfect lattice as it is at 0 K, whether or not that survives to this temperature.", "The force constants were fitted to the forces in 48 randomly displaced supercells.", "In r²SCAN the crystal has no gap, or one of under 0.1 eV. Heat that electrons carry, which is most of a good metal's, is left out, and so is their scattering of phonons. In our test, InAs, InSb and black phosphorus, whose calculated gaps are under 0.1 eV, came within 13% of their measured conductivities. Cu, TiC and θ-TaN came within 15% of the lattice's part in published calculations that have that scattering, but W was 4 times as high. Al was about 2 to 3.5 times as high as published even without it.", "The strongest bonds set the cubic forces' share, which says little of a loosely held atom.", "The carriers' medians are weighted by the heat that each mode carries, and that of the free path needn't be the product of the other two. These medians follow whichever modes still carry the heat, so more scattering can raise them.", "Branches are counted from the lowest at each wavevector.", "The phonons' mesh has 175 wavevectors, and a listed mode's share of the heat is that of all its equivalent wavevectors together. The modes nearest Γ also stand for the longer waves that the mesh misses, so their shares, and those of the lowest frequencies, depend on the mesh.", "Tunnelling between branches is in the conductivity, and is left out of the shares of the heat and of the medians. Tunnelling isn't calculated again for any figure in grains, with one isotope or without four-phonon scattering.", "The grains' walls are taken to scatter every phonon.", "The heat capacity and the diffusivity too are the vibrations' alone.", "The supercells' electrons are smeared by 0.2 eV, which weakens any anomaly that comes from the Fermi surface.", "Wavevectors q are in the reciprocal axes of the conventional cell.", "The values leave out spin–orbit coupling."], "caution": "Some of these results are doubtful; see the notes after them.", "values": {"conductivity_W_per_m_K": 8.5, "conductivity_by_axis_W_per_m_K": {"a": 6.6, "b": 6.6, "c": 12}, "isotopically_pure_conductivity_W_per_m_K": 8.5, "conductivity_in_100_nm_grains_W_per_m_K": 5.4, "lattice_thermal_diffusivity_mm2_per_s": 3.9, "isochoric_heat_capacity_MJ_per_m3_K": 2.17, "heat_carriers": {"median_free_path_nm": 41, "median_speed_km_per_s": 2.0, "median_lifetime_ps": 19, "percent_of_heat_capacity_that_carries_half_the_heat": 2.0}, "frequency_below_which_heat_is_carried_cm-1": {"50%": 56, "90%": 130}, "percent_of_heat_by_frequency_cm-1": {"0 to 20": 5, "20 to 40": 26, "40 to 60": 22, "60 to 80": 15, "80 to 100": 14, "100 to 120": 5, "120 to 140": 5, "140 to 160": 3, "over 160": 5}, "percent_of_heat_by_branch": {"1": 11, "2": 14, "3": 17, "4": 10, "5": 2, "6": 2, "7 to 90": 45}, "modes_that_carry_the_most_heat": [{"branch": 3, "at": "q = (1/5, 0, 0)", "equivalent_wavevectors": 4, "frequency_cm-1": 28, "speed_km_per_s": 4.3, "lifetime_ps": 97, "percent_of_heat": 5.8}, {"branch": 3, "at": "q = (1/5, 0, 1/7)", "equivalent_wavevectors": 8, "frequency_cm-1": 46, "speed_km_per_s": 4.0, "lifetime_ps": 43, "percent_of_heat": 4.9}, {"branch": 4, "at": "q = (1/5, 1/5, 1/7)", "equivalent_wavevectors": 8, "frequency_cm-1": 52, "speed_km_per_s": 3.7, "lifetime_ps": 40, "percent_of_heat": 3.4}, {"branch": 3, "at": "q = (0, 0, 1/7)", "equivalent_wavevectors": 2, "frequency_cm-1": 39, "speed_km_per_s": 4.3, "lifetime_ps": 63, "percent_of_heat": 2.8}, {"branch": 4, "at": "q = (1/5, 1/5, 0)", "equivalent_wavevectors": 4, "frequency_cm-1": 40, "speed_km_per_s": 4.2, "lifetime_ps": 54, "percent_of_heat": 2.8}, {"branch": 2, "at": "q = (1/5, 0, 1/7)", "equivalent_wavevectors": 8, "frequency_cm-1": 24, "speed_km_per_s": 2.3, "lifetime_ps": 59, "percent_of_heat": 2.3}, {"branch": 2, "at": "q = (1/5, 0, 0)", "equivalent_wavevectors": 4, "frequency_cm-1": 14, "speed_km_per_s": 2.1, "lifetime_ps": 130, "percent_of_heat": 1.9}, {"branch": 2, "at": "q = (2/5, 1/5, 1/7)", "equivalent_wavevectors": 16, "frequency_cm-1": 37, "speed_km_per_s": 2.3, "lifetime_ps": 30, "percent_of_heat": 1.6}], "heat_capacity_weighted_anharmonic_linewidth_percent_of_frequency": 0.38, "cubic_forces_at_classical_thermal_displacements_percent_of_harmonic": 9, "four_phonon_percent_of_heat_carrying_phonons_scattering": 3, "tunnelling_percent_of_conductivity": 3}, "measured": ["Measured on Ta (bcc, Im-3m): thermal conductivity 0.575 W/(cm K) (298 K).", "Measured on Ta (bcc, Im-3m): thermal conductivity 0.54 W/(cm K), or 54 W/(m K) (293 K).", "Measured on Ta (Im-3m): thermal conductivity 54 W/(m K) (298 K).", "Measured on Ta (Im-3m): thermal conductivity 54.4 W/(m K) (annealed).", "Measured on Ta (bcc, Im-3m): thermal conductivity 57 W/(m K).", "Measured on Ta (bcc, Im-3m): thermal conductivity 54.4 W/(m K) (273 to 373 K)."], "structure": {"cell": {"a": 10.214, "c": 5.301}, "sites": [["Ta", "2a", 0, 0, 0], ["Ta", "4f", 0.3949, 0.3949, 0], ["Ta", "8i", 0.0675, 0.7392, 0], ["Ta", "8i", 0.1282, 0.4654, 0], ["Ta", "8j", 0.181, 0.181, 0.2508]], "relaxed_in": "r²SCAN", "starting_structure": "a calculated one from the Materials Project"}, "ground_state": {"method": "r²SCAN", "program": "dft", "energy_above_hull_meV_per_atom": 0, "magnetic_order": "none"}, "notes_on_the_results": {"notes": ["Its phonons live so long that scattering by electrons, which is left out, may well dominate. So the conductivity may be several times too high, and fall too fast with temperature.", "The conductivity would be 3% higher without four-phonon scattering, and 1% lower in the relaxation-time approximation.", "Our own correction for the longest sound waves, which phono3py's mesh samples poorly, gives 11% of the conductivity.", "In its harmonic spectrum, by frozen waves, a mode at Γ or on the zone's boundary is too soft, beside the calculation's noise, to be sure of its frequency or that it's real."]}, "run_times": {"this_property": ["Drawing of randomly displaced supercells: 2 s on 4 vCPUs (Intel Xeon).", "r²SCAN single point, 50 runs: from 1.7 min (90 atoms, 18 k-points) to 78 min (150 atoms, 18 k-points) on 16 vCPUs, summing to 25 h.", "r²SCAN single point, 2 runs (150 atoms, 32 k-points): 14 to 27 min each on 32 vCPUs (AMD EPYC).", "phono3py and FourPhonon, phonon Boltzmann transport with three-phonon scattering and randomly sampled four-phonon processes, after a fit of force constants to given forces (30 atoms, 175 three-phonon q-points): 3.7 min on 16 vCPUs (Intel Xeon).", "Together these used 416 vCPU-hours."]}}